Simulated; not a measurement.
{"formula": "Sr4Pt3Si", "space_group": "Pmm2", "property": "plasma frequency and Fermi velocity", "method": {"name": "r²SCAN", "program": "The DFT code and BoltzTraP2 26.3.1", "known_error": "In our tests on 28 metals, its plasma frequencies missed the measured ones by 13% in the median and were mostly too high, most of all in the magnets Fe and FeSn, at 1.7 and 2.6 times the measured."}, "notes": ["BoltzTraP2 interpolated the bands from 1089 irreducible k-points. The sums over the Fermi surface are at 300 K, without spin–orbit coupling. The plasma frequency is Drude's, unscreened. All electrons are taken to have one mean free path λ, which isn't calculated. Correlations that make electrons heavier are left out."], "values": {"plasma_frequency_eV": 2.95, "rms_fermi_velocity_1e5_m_per_s": 5.02, "resistivity_times_mean_free_path_1e-16_ohm_m2": 32.0, "lowest_plasma_frequency_eV": 1.3, "highest_plasma_frequency_eV": 4.27, "resistivity_times_mean_free_path_along_best_axis_1e-16_ohm_m2": 16.0, "resistivity_times_mean_free_path_along_worst_axis_1e-16_ohm_m2": 121}, "structure": {"cell": {"a": 4.374, "b": 4.508, "c": 11.187}, "sites": [["Sr", "1a", 0, 0, 0], ["Sr", "1b", 0, 0.5, 0.4918], ["Sr", "1c", 0.5, 0, 0.7032], ["Sr", "1d", 0.5, 0.5, 0.2192], ["Pt", "1a", 0, 0, 0.2793], ["Pt", "1b", 0, 0.5, 0.8104], ["Pt", "1c", 0.5, 0, 0.4272], ["Si", "1d", 0.5, 0.5, 0.8954]], "relaxed_in": "r²SCAN", "starting_structure": "a calculated one from the Alexandria database"}, "ground_state": {"method": "r²SCAN", "program": "dft", "energy_above_hull_meV_per_atom": 92, "magnetic_order": "none"}, "notes_on_the_results": {"notes": ["The plasma frequency is 4.27 eV along a, 2.47 along b and 1.30 along c, with a root mean square of 2.95. On their own k-mesh, these sums have 0.36 states per eV and atom at the Fermi level.", "The resistivity times λ is 16.0 × 10⁻¹⁶ Ω m² along a, 43.5 along b and 121 along c, with a harmonic mean of 32.0."]}, "run_times": {"this_property": ["r²SCAN single point with band energies (8 atoms, 210 k-points, bands at 72 k-points): 31 s on 4 vCPUs (AMD EPYC).", "r²SCAN single point with band energies, 6 runs (8 atoms, 210 k-points): from 12 s (bands at 177 k-points) to 32 s (bands at 1,089 k-points) on 16 vCPUs (AMD EPYC), summing to 2.1 min.", "BoltzTraP2, band interpolation and Boltzmann transport, 4 runs (8 atoms, 4 bands): from 4 s (72 irreducible k-points) to 10 s (1,089 irreducible k-points) on 4 vCPUs (AMD EPYC), summing to 23 s.", "Together these used 38 vCPU-minutes."]}}